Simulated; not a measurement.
{"formula": "ZnGeAs2", "space_group": "I-42d", "property": "electric field gradients and quadrupole couplings", "method": {"name": "r²SCAN", "program": "dft", "known_error": "In our tests on 74 crystals, 83 quadrupole couplings of various elements lay typically 10% from the measured ones, and within 25% four times in five, though small ones can be far off."}, "notes": ["The gradients are for atoms at rest. Vzz is the tensor's principal value of largest size. A coupling is the size of eQVzz/h, for the isotope's tabulated quadrupole moment Q (Stone, IAEA, INDC(NDS)-0833, 2021)."], "caution": "The crystal's structure or ground state is in some doubt; see the notes after the results.", "values": {"sites": {"Zn": {"Vzz_1e21_V_per_m2": 0.64, "asymmetry": 0.0, "isotope": "67Zn", "quadrupole_coupling_size_MHz": 1.87, "highest_NQR_line_MHz": 0.562}, "Ge": {"Vzz_1e21_V_per_m2": 0.19, "asymmetry": 0.0, "isotope": "73Ge", "quadrupole_coupling_size_MHz": 0.899, "highest_NQR_line_MHz": 0.15}, "As": {"Vzz_1e21_V_per_m2": -18.1, "asymmetry": 0.72, "Vzz_axis": "at 88° to its shortest bond (to Ge)", "isotope": "75As", "quadrupole_coupling_size_MHz": 136, "highest_NQR_line_MHz": 73.7}}}, "structure": {"cell": {"a": 5.672, "c": 11.203}, "sites": [["Zn", "4a", 0, 0, 0], ["Ge", "4b", 0, 0, 0.5], ["As", "8d", 0.2509, 0.25, 0.125]], "relaxed_in": "r²SCAN", "starting_structure": "a measured one from the Crystallography Open Database"}, "ground_state": {"method": "r²SCAN", "program": "dft", "energy_above_hull_meV_per_atom": 0, "magnetic_order": "none"}, "notes_on_the_results": {"notes": ["By Löwdin's projections, As's p orbital along the axis of Vzz holds 1.59 electrons, and the two across it 1.17 each on average. These counts move charge from anions to cations, so they compare only between sites with like neighbours, and to about 0.03 electron. They can explain a change of tens of percent in a gradient, but no smaller one.", "The remaining notes are on the crystal's structure and ground state.", "Only estimates put some other structures of this formula higher, so one may still be lower. They rest partly on a stored DFT result in the DFT code's r²SCAN+rVV10, shifted by a fit to the scale of the DFT code's r²SCAN, and partly on a structure that a learned potential relaxed, and DFT didn't.", "At its size, the gap in r²SCAN is typically 20 to 40% too narrow, by our tests, and can be under half the real one."]}, "run_times": {"this_property": ["r²SCAN single point with electric field gradients (8 atoms, 200 k-points): 8 s on 4 vCPUs (AMD EPYC).", "r²SCAN single point (8 atoms, 200 k-points): 9 s on 4 vCPUs (AMD EPYC).", "Together these used 68 vCPU-seconds."]}}